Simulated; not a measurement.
{"formula": "LiTlNd2Mo4O16", "space_group": "C2/c", "property": "point defect", "of": {"defect": "Nd vacancy"}, "method": {"name": "HSE06 supercell at one k-point, with the atoms held where r²SCAN left them after a search in PBEsol, and corrected for its size", "program": "VASP 6.6.1, with our DFT code for the band gap and the permittivities, and pydefect 0.10.1 for the correction", "known_error": "This sort of defect wasn't checked systematically, but donors' levels deeper than 0.1 eV were 0.3 eV from measured ones on average, and anion vacancies' 0.5 eV; it binds localised holes less deeply than our study in r²SCAN, by up to 2 eV in the widest gaps."}, "notes": ["Charges from +1 to −3 were calculated, in a supercell of 144 atoms whose images lie 10.3 Å apart. There, at one mean-value k-point, away from Γ, VASP relaxed 52 defect structures with PBEsol, and then, with r²SCAN, the best at each charge that the defect held. A relaxation stops, often at its first step in the second functional, once it is predicted to gain under 4 meV more in the first or 8 meV in the second, and that gain is counted. One that runs out of steps may have up to 50 meV left. The size correction (after Kumagai and Oba) uses a static permittivity of 11.8 to 16.1 by axis.", "In such a compound of Mo and Tl, HSE06's gap may be too wide as well as too narrow, and the levels' depths err with it.", "The remaining notes are on the crystal's structure and ground state.", "Nd is calculated as trivalent, with its 4f electrons held in the core, so their moment and levels are left out. Its PAW file is pslibrary's, regenerated with an added f projector that was set by agreement with VASP.", "The gap in r²SCAN is usually too narrow, but the 4f levels that are left out, above all Pr's and Tb's, can really lie inside a wide gap, and make the real one narrower still.", "The ground state's values with spin–orbit coupling are our DFT code's without it, plus the changes that VASP finds in r²SCAN, since our DFT code can't add it with our PAW files that hold 4f electrons in the core."], "caution": "Some of these results are doubtful; see the notes after them.", "structure": {"cell": {"a": 5.331, "b": 12.956, "c": 19.656, "beta": 93.43}, "sites": [["Li", "4e", 0, 0.1848, 0.25], ["Tl", "4e", 0, 0.4649, 0.25], ["Nd", "8f", -0.0001, 0.3536, 0.0337], ["Mo", "8f", 0.0127, 0.2474, 0.6495], ["Mo", "8f", 0.0168, 0.0621, 0.0929], ["O", "8f", 0.1024, 0.0936, 0.3298], ["O", "8f", 0.1263, 0.3635, 0.8296], ["O", "8f", 0.1509, 0.1658, 0.0431], ["O", "8f", 0.1704, 0.2611, 0.5694], ["O", "8f", 0.2222, 0.044, 0.6022], ["O", "8f", 0.231, 0.2119, 0.715], ["O", "8f", 0.235, 0.1561, 0.8651], ["O", "8f", 0.2452, 0.4802, 0.5401]], "relaxed_in": "r²SCAN", "starting_structure": "a calculated one from the Materials Project"}, "values": {"host_band_gap_eV": 3.81, "stable_charges": null, "transition_levels": [{"charges": "0/-1", "above_valence_band_eV": null, "below_conduction_band_eV": null}, {"charges": "-1/-2", "above_valence_band_eV": null, "below_conduction_band_eV": null}, {"charges": "-2/-3", "above_valence_band_eV": 1.26, "below_conduction_band_eV": 2.55}]}, "ground_state": {"method": "r²SCAN", "program": "our DFT code", "energy_above_hull_meV_per_atom": 0, "magnetic_order_without_4f_moments": "none"}, "notes_on_the_results": {"notes": ["VASP then ran HSE06 on three of the defect's structures and on the perfect cell, with the atoms held. Those are the states that were stable in r²SCAN or might become so, and the hybrid hasn't tested any other charge. The valence-band top is the perfect cell's highest level, moved by r²SCAN's step from its k-point to the true top, and the gap of 3.8 eV is HSE06's by our DFT code. These values leave out spin–orbit coupling, which hardly changes the ground state's gap. The 4f electrons of Nd are held in the core, so any band edge, level or trapping that they would bring is left out.", "As the Fermi level rises through the gap, the defect's charge seems to go from 0 to −1, then −2, then −3. (0/−1) isn't settled: at a charge of 0, a further hole may well be held like the one before it, but this method can't show by how much. (−1/−2) isn't settled: at a charge of −1, a further hole may well be held like the one before it, but this method can't show by how much. (−2/−3) lies 1.26 eV above the valence-band top and 2.55 eV below the conduction-band bottom. It isn't known whether the defect can turn positive.", "Counting from the valence-band top, the study from r²SCAN's energies, in the same gap, has (0/−1) not settled; (−1/−2) not settled; (−2/−3) at 1.66 eV. That study's energy at a charge of −2 isn't plain r²SCAN's, whose self-interaction tends to spread a carrier. The trapped hole's energy is taken from its orbital, as calculated in the same structure without that carrier. Not all of that study's levels are settled.", "At a charge of −3, its 8 nearest O (at first 2.37 to 2.57 Å away) move by 0.1 to 0.4 Å outwards. At a charge of −2, with one unpaired electron and 49% of the atoms' spin on one Tl, its 8 nearest O (at first 2.37 to 2.57 Å away) move about 0.2 Å outwards.", "With self-interaction taken out, the study in r²SCAN traps a hole 1.66 eV from the valence-band top, at a charge of −2. Methods can differ by half an eV or more on such a carrier, even on one structure.", "At a charge of +1 at least one starting structure didn't settle, or rearranged the whole cell, and is left out. At a charge of −1 or above, the vacancy's holes can bond the anions around it in many ways. So further starting structures brought those anions together, or moved one towards the empty site. The most promising new structures, if any, were also relaxed in r²SCAN, and count where it finds them clearly lower. A still lower one isn't ruled out.", "The study in r²SCAN has these doubts, which the hybrid hasn't tested. With the Fermi level at the valence-band top, Li on Nd's site and a distant vacancy of Li together cost 0.5 eV less, so there this vacancy may turn into such a pair."]}, "run_times": {"this_property": ["Our DFT code, r²SCAN single point, 2 runs (48 atoms): 14 s (20 k-points) and 26 s (75 k-points) on 16 vCPUs (Intel Xeon).", "Our DFT code, HSE06 single point with band energies (48 atoms, 12 k-points, bands at 2 k-points): 4.5 min on 32 vCPUs (Intel Xeon).", "Our DFT code, r²SCAN single point with band energies (48 atoms, 45 k-points, bands at 4 k-points): 31 s on 16 vCPUs (Intel Xeon).", "Our DFT code, r²SCAN DFPT Γ-point phonons, permittivity and Born charges with their ground state (48 atoms, 20 k-points, 72-point k-mesh for the field's response in a reduced basis): 1.8 h on 16 vCPUs (Intel Xeon).", "pydefect, finite-size charge corrections, 66 runs: 2 to 12 s each on 4 vCPUs, summing to 3.4 min.", "Its runs, timed or not, include those on the perfect crystal, and the semilocal search for the defect's structures."]}}